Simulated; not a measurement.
{"formula": "TlBr5", "space_group": "Cm", "property": "orbital make-up of the electronic states", "method": {"name": "r²SCAN+rVV10, with Löwdin's projections of the states", "program": "our DFT code", "known_error": "In our tests on 61 crystals, our DFT code and VASP agreed within 0.05 eV on a centre and 1 point on a share nine times in ten, but another choice of orbitals often changes a share by 10 to 60% of itself, and typically moves a centre by 0.1 eV, or by 0.3 for an early metal's d and 0.7 for a metal's p."}, "notes": ["Our DFT code projects the states on free atoms' orbitals, made orthogonal by Löwdin's method, and our own script averages over energy, so counts and shares are approximate.", "A shell's centre is the mean energy of the middle 80% of its filled states, over all its element's atoms, and its marks are the means around their 10% and 90% points. Its count includes its share of the bonds, so a formally empty shell has one too.", "Energies are from the valence-band top, and states are counted down to −17 eV. A shell may have gaps between its marks, so its centre is a mean and needn't be a level. Weight in a distant band can pull a mark far out, and the centre too.", "The shares of the highest filled and the lowest empty state are means over any states that are degenerate with them. Those within 0.3 eV can differ, since a flatter band nearby can outweigh that state.", "The rest of the states lies in shells that aren't named, such as most elements' outer s, or in no orbital, as between the atoms.", "These states are calculated without spin–orbit coupling, which would split Br 4p and Tl 6p.", "The remaining notes are on the crystal's structure and ground state.", "The gap of a halide in r²SCAN+rVV10 is typically 25 to 35% too narrow, by our tests."], "caution": "The crystal's structure or ground state is in some doubt; see the notes after the results.", "structure": {"cell": {"a": 8.118, "b": 6.378, "c": 8.971, "beta": 116.19}, "sites": [["Tl", "2a", 0, 0, 0], ["Br", "2a", -0.1457, 0, 0.3012], ["Br", "2a", 0.1779, 0, 0.4099], ["Br", "2a", 0.6111, 0, 0.6097], ["Br", "2a", 0.4422, 0, 0.1001], ["Br", "2a", 0.5248, 0, 0.8398]], "relaxed_in": "r²SCAN+rVV10", "starting_structure": "a calculated one from the Alexandria database"}, "values": {"filled_shells": {"Tl 6s": {"electrons_per_atom": 2.0, "centre_eV": -3.79, "lower_mark_eV": -5.3, "upper_mark_eV": -1.1}, "Tl 6p": {"electrons_per_atom": 0.8, "centre_eV": null, "lower_mark_eV": null, "upper_mark_eV": -1.3}, "Br 4p": {"electrons_per_atom": 5.1, "centre_eV": -2.29, "lower_mark_eV": -5.0, "upper_mark_eV": -0.7}}, "shares_within_0.3_eV_of_the_valence_band_top_percent": {"Br 4p": 99, "Tl 6s": 1}, "shares_within_0.3_eV_of_the_conduction_band_bottom_percent": {"Br 4p": 93, "Tl 6p": 2, "the rest": 5}, "shares_of_the_highest_filled_state_percent": {"Br 4p": 100}, "shares_of_the_lowest_empty_state_percent": {"Br 4p": 91, "Tl 6p": 3, "the rest": 6}}, "ground_state": {"method": "r²SCAN+rVV10", "program": "our DFT code", "energy_above_hull_meV_per_atom": 84, "magnetic_order": "none"}, "notes_on_the_results": {"notes": ["Part of Tl 6p lies far down, among the s bands, which pull its lower mark down to −15.9 eV, and can pull its centre too, which comes out at −5.25 eV, so neither is given as a value.", "The remaining notes are on the crystal's structure and ground state.", "The crystal's relaxation moved far from the starting structure."]}, "run_times": {"this_property": ["Our DFT code, r²SCAN+rVV10 single point with density of states (6 atoms, 6×6×6 k-mesh, 12×12×12 k-mesh for the density of states): 30 s on 16 vCPUs (AMD EPYC)."]}}